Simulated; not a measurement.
{"formula": "MgZrNiIr", "space_group": "F-43m", "property": "plasma frequency and Fermi velocity", "method": {"name": "r²SCAN", "program": "The DFT code and BoltzTraP2 26.3.1", "known_error": "In our tests on 28 metals, its plasma frequencies missed the measured ones by 13% in the median and were mostly too high, most of all in the magnets Fe and FeSn, at 1.7 and 2.6 times the measured."}, "notes": ["BoltzTraP2 interpolated the bands from 120 irreducible k-points. The sums over the Fermi surface are at 300 K, without spin–orbit coupling. The plasma frequency is Drude's, unscreened. All electrons are taken to have one mean free path λ, which isn't calculated. Correlations that make electrons heavier are left out."], "structure": {"cell": {"a": 6.319}, "sites": [["Mg", "4a", 0, 0, 0], ["Zr", "4b", 0.5, 0.5, 0.5], ["Ni", "4c", 0.25, 0.25, 0.25], ["Ir", "4d", 0.75, 0.75, 0.75]], "relaxed_in": "r²SCAN", "starting_structure": "a calculated one from the Alexandria database"}, "values": {"plasma_frequency_eV": 5.35, "rms_fermi_velocity_1e5_m_per_s": 5.44, "resistivity_times_mean_free_path_1e-16_ohm_m2": 9.66}, "ground_state": {"method": "r²SCAN", "program": "dft", "energy_above_hull_meV_per_atom": 26, "magnetic_order": "none"}, "notes_on_the_results": {"notes": ["On their own k-mesh, these sums have 0.58 states per eV and atom at the Fermi level."]}, "run_times": {"this_property": ["r²SCAN single point with band energies, 3 runs (4 atoms, 9×9×9 k-mesh): from 7 s (bands at 56 k-points) to 17 s (bands at 320 k-points) on 4 vCPUs (AMD EPYC), summing to 33 s.", "BoltzTraP2, band interpolation and Boltzmann transport, 2 runs (4 atoms, 3 bands): 6 s (56 irreducible k-points) and 6 s (120 irreducible k-points) on 4 vCPUs (Intel Xeon).", "Together these used 3.0 vCPU-minutes."]}}